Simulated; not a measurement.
{"formula": "Mg2PtCu", "space_group": "Fm-3m", "property": "plasma frequency and Fermi velocity", "method": {"name": "r²SCAN", "program": "The DFT code and BoltzTraP2 26.3.1", "known_error": "In our tests on 28 metals, its plasma frequencies missed the measured ones by 13% in the median and were mostly too high, most of all in the magnets Fe and FeSn, at 1.7 and 2.6 times the measured."}, "notes": ["BoltzTraP2 interpolated the bands from 120 irreducible k-points. The sums over the Fermi surface are at 300 K, without spin–orbit coupling. The plasma frequency is Drude's, unscreened. All electrons are taken to have one mean free path λ, which isn't calculated. Correlations that make electrons heavier are left out."], "structure": {"cell": {"a": 6.258}, "sites": [["Mg", "8c", 0.25, 0.25, 0.25], ["Pt", "4a", 0, 0, 0], ["Cu", "4b", 0.5, 0.5, 0.5]], "relaxed_in": "r²SCAN", "starting_structure": "a calculated one from the Alexandria database"}, "values": {"plasma_frequency_eV": 7.79, "rms_fermi_velocity_1e5_m_per_s": 10.8, "resistivity_times_mean_free_path_1e-16_ohm_m2": 8.91}, "ground_state": {"method": "r²SCAN", "program": "dft", "energy_above_hull_meV_per_atom": 29, "magnetic_order": "none"}, "notes_on_the_results": {"notes": ["On their own k-mesh, these sums have 0.30 states per eV and atom at the Fermi level."]}, "run_times": {"this_property": ["r²SCAN single point with band energies, 3 runs (4 atoms, 9×9×9 k-mesh): from 5 s (bands at 56 k-points) to 9 s (bands at 320 k-points) on 4 vCPUs (AMD EPYC), summing to 22 s.", "BoltzTraP2, band interpolation and Boltzmann transport, 2 runs (4 atoms, 3 bands): 9 s (56 irreducible k-points) and 11 s (120 irreducible k-points) on 4 vCPUs (AMD EPYC).", "Together these used 2.8 vCPU-minutes."]}}